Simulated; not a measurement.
{"formula": "K2SiP2", "space_group": "Ibam", "property": "lattice thermal conductivity", "of": {"temperature_K": 600}, "method": {"name": "the phonons' Boltzmann equation with three-phonon, four-phonon and isotope scattering, and wave-like tunnelling between branches, on forces from r²SCAN+rVV10", "program": "The DFT code, phono3py 4.13 and FourPhonon 1.3, with our own scripts for the force constants", "known_error": "In our test of r²SCAN near 300 K on 7 crystals with such strongly damped phonons, it was typically a factor of 1.4 from the measured value, and mostly too low."}, "notes": ["The crystal is taken as perfectly ordered, and any mixing of its elements on one kind of site, as in a solid solution, would usually lower the conductivity, and greatly if their masses differ widely.", "The conductivity is a mean over directions, for the perfect lattice as it is at 0 K, whether or not that survives to this temperature.", "The force constants were fitted to the forces in 128 randomly displaced supercells, with Born charges found by perturbation theory with r²SCAN.", "The strongest bonds set the cubic forces' share, which says little of a loosely held atom.", "The carriers' medians are weighted by the heat that each mode carries, and that of the free path needn't be the product of the other two. These medians follow whichever modes still carry the heat, so more scattering can raise them.", "The carriers' speed along a direction is only its part that way, and the figures that name no direction are of the mean.", "Branches are counted from the lowest at each wavevector.", "The phonons' mesh has 990 wavevectors, and a listed mode's share of the heat is that of all its equivalent wavevectors together. The modes nearest Γ also stand for the longer waves that the mesh misses, so their shares, and those of the lowest frequencies, depend on the mesh. The four-phonon rates are sampled at random, so the lifetime and share of a mode that is scattered mostly that way can be far off.", "Tunnelling between branches is in the conductivity, and is left out of the shares of the heat and of the medians.", "The grains' walls are taken to scatter every phonon. The values by axis within one grain have the bulk crystal's tunnelling.", "Wavevectors q are in the reciprocal axes of the conventional cell. After ≡ comes the shortest equivalent one.", "The remaining notes are on the crystal's structure and ground state.", "The gap in r²SCAN+rVV10 is typically 20 to 30% too narrow, by our tests."], "caution": "Some of these results are doubtful; see the notes after them.", "structure": {"cell": {"a": 6.805, "b": 12.898, "c": 6.071}, "sites": [["K", "8j", 0.1603, 0.3536, 0], ["Si", "4a", 0, 0, 0.25], ["P", "8j", 0.1666, 0.0968, 0]], "relaxed_in": "r²SCAN+rVV10", "starting_structure": "a calculated one from the Materials Project"}, "values": {"conductivity_W_per_m_K": 1.4, "conductivity_by_axis_W_per_m_K": {"a": 0.89, "b": 0.8, "c": 2.4}, "isotopically_pure_conductivity_W_per_m_K": 1.4, "conductivity_in_100_nm_grains_W_per_m_K": 1.2, "conductivity_by_axis_within_one_100_nm_grain_W_per_m_K": {"a": 0.76, "b": 0.71, "c": 2.1}, "frequency_below_which_heat_is_carried_in_100_nm_grains_cm-1": {"50%": 66, "90%": 340}, "percent_of_heat_by_the_lowest_three_branches_in_100_nm_grains": 55, "lattice_thermal_diffusivity_mm2_per_s": 0.9, "isochoric_heat_capacity_MJ_per_m3_K": 1.51, "heat_carriers": {"median_free_path_nm": 5.9, "median_speed_km_per_s": 3.1, "median_lifetime_ps": 1.9, "percent_of_heat_capacity_that_carries_half_the_heat": 2.1}, "heat_carriers_along_the_best_direction": {"median_speed_km_per_s": 3.5, "median_lifetime_ps": 1.2, "percent_of_heat_capacity_that_carries_half_the_heat": 2.0}, "heat_carriers_along_the_worst_direction": {"median_speed_km_per_s": 1.6, "median_lifetime_ps": 2.1, "percent_of_heat_capacity_that_carries_half_the_heat": 0.48}, "frequency_below_which_heat_is_carried_cm-1": {"50%": 60, "90%": 291}, "percent_of_heat_by_frequency_cm-1": {"0 to 50": 42, "50 to 100": 22, "100 to 150": 7, "150 to 200": 6, "200 to 250": 8, "250 to 300": 5, "300 to 350": 1, "350 to 400": 1, "400 to 450": 4, "over 450": 3}, "percent_of_heat_by_branch": {"1": 18, "2": 23, "3": 20, "4": 2, "5": 1, "6": 1, "7 to 30": 36}, "modes_that_carry_the_most_heat": [{"branch": 3, "at": "q = (0, 1/5, 1/11)", "equivalent_wavevectors": 4, "frequency_cm-1": 35, "speed_km_per_s": 5.9, "lifetime_ps": 10, "percent_of_heat": 3.0}, {"branch": 3, "at": "q = (0, 0, 1/11)", "equivalent_wavevectors": 2, "frequency_cm-1": 33, "speed_km_per_s": 6.5, "lifetime_ps": 11, "percent_of_heat": 2.1}, {"branch": 3, "at": "q = (1/9, 1/5, 1/11)", "equivalent_wavevectors": 8, "frequency_cm-1": 41, "speed_km_per_s": 4.8, "lifetime_ps": 5.3, "percent_of_heat": 1.9}, {"branch": 3, "at": "q = (1/9, 0, 1/11)", "equivalent_wavevectors": 4, "frequency_cm-1": 38, "speed_km_per_s": 5.7, "lifetime_ps": 6.4, "percent_of_heat": 1.8}, {"branch": 2, "at": "q = (0, 2/5, 1/11)", "equivalent_wavevectors": 4, "frequency_cm-1": 35, "speed_km_per_s": 5.5, "lifetime_ps": 6.4, "percent_of_heat": 1.3}, {"branch": 2, "at": "q = (0, 1/5, 0)", "equivalent_wavevectors": 2, "frequency_cm-1": 12, "speed_km_per_s": 2.2, "lifetime_ps": 49, "percent_of_heat": 1.2}, {"branch": 2, "at": "q = (1/9, 2/5, 1/11)", "equivalent_wavevectors": 8, "frequency_cm-1": 39, "speed_km_per_s": 4.6, "lifetime_ps": 4.4, "percent_of_heat": 1.2}, {"branch": 1, "at": "q = (1/9, 0, 0)", "equivalent_wavevectors": 2, "frequency_cm-1": 13, "speed_km_per_s": 2.4, "lifetime_ps": 37, "percent_of_heat": 1.1}], "heat_capacity_weighted_anharmonic_linewidth_percent_of_frequency": 5.1, "cubic_forces_at_classical_thermal_displacements_percent_of_harmonic": 28, "four_phonon_percent_of_heat_carrying_phonons_scattering": 18, "tunnelling_percent_of_conductivity": 13}, "ground_state": {"method": "r²SCAN+rVV10", "program": "dft", "energy_above_hull_meV_per_atom": 0, "magnetic_order": "none"}, "notes_on_the_results": {"notes": ["The conductivity would be 23% higher without four-phonon scattering, and unchanged in the relaxation-time approximation.", "Our own correction for the longest sound waves, which phono3py's mesh samples poorly, gives 8% of the conductivity.", "Tunnelling isn't calculated again for the mean values without four-phonon scattering, with one isotope of each element and in grains, but is held at 0.18 W/(m K).", "By the fitted force constants, the lowest optical mode at Γ is 89 cm⁻¹, moving the atoms mostly along c, with 99% of its kinetic energy on K; and the lowest mode of the waves that double the cell, at the zone-boundary point q = (0, 0, 1) ≡ (0, 1, 0), is 26 cm⁻¹, moving the atoms mostly along c, with 42% of its kinetic energy on K, 40% on P and 18% on Si. Under 40 cm⁻¹ the fit can be off by tens of cm⁻¹, and can hide a weak instability.", "At 600 K its phonons are strongly damped. Heat then also shifts their frequencies, which is left out, and can change the value by a third or more.", "A separate calculation of its harmonic spectrum, by frozen waves, found no imaginary mode at its own wavevectors."]}, "run_times": {"this_property": ["Drawing of randomly displaced supercells: 2 s on 4 vCPUs (AMD EPYC).", "r²SCAN+rVV10 single point, 114 runs: from 5 s (30 atoms, 12 k-points) to 17 s (50 atoms, 2×2×2 k-mesh) on 16 vCPUs (AMD EPYC), summing to 20 min.", "r²SCAN+rVV10 single point, 18 runs: from 15 s (30 atoms, 6 k-points) to 21 s (40 atoms, 4 k-points) on 4 vCPUs (AMD EPYC), summing to 5.4 min.", "r²SCAN DFPT permittivity and Born charges with their ground state (10 atoms, 72 k-points, further k-points of its own for the field's response): 10 s on 16 vCPUs (AMD EPYC).", "phono3py and FourPhonon, phonon Boltzmann transport with three-phonon scattering and randomly sampled four-phonon processes, after a fit of force constants to given forces (10 atoms, 990 three-phonon q-points): 3.0 min on 16 vCPUs (AMD EPYC).", "Together these used 6.6 vCPU-hours."]}}